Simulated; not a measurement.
{"formula": "CaCrF6", "space_group": "R-3", "property": "quasiparticle band gap", "method": {"name": "G₀W₀ from r²SCAN, without phonons or spin–orbit coupling, but for the values that name the coupling", "program": "VASP 6.6.1", "known_error": "In our tests on 16 magnetic insulators of 3d metals, G₀W₀ from r²SCAN missed the measured gap, mostly an optical one, by 0.35 eV on average and by 1.1 at worst, and was usually too narrow. Our tests of G₀W₀ on magnets broadened the response by 0.4 eV, and not by 0.1 as here, and didn't use VASP's spectral method."}, "notes": ["The d orbitals of Cr are filled as in the ground state, but neither r²SCAN nor G₀W₀ has a U.", "The least direct gap is taken within one spin.", "Excitations within a partly filled d shell can absorb light far below this gap.", "VASP gives the quasiparticle levels, in the ground state's magnetic order, and our own scripts extrapolate them in k-points and basis and interpolate them between k-points.", "Coordinates of k are in the reciprocal axes of the conventional cell.", "The remaining notes are on the crystal's structure and ground state.", "r²SCAN+U can choose the wrong magnetic order, or give one to a crystal that really has none."], "caution": "The crystal's structure or ground state is in some doubt; see the notes after the results.", "structure": {"cell": {"a": 5.273, "c": 14.243}, "sites": [["Ca", "3a", 0, 0, 0], ["Cr", "3b", 0, 0, 0.5], ["F", "18f", -0.019, 0.2718, 0.4255]], "relaxed_in": "r²SCAN+U (U = 1 eV on Cr)", "starting_structure": "a measured one from the Crystallography Open Database"}, "values": {"band_gap_eV": 3.53, "gap_type": "indirect", "valence_top_at": "zone-boundary point k = (0.5, 0, 0.5)", "conduction_bottom_at": "Γ", "least_direct_gap_eV": 3.62, "least_direct_gap_at": "zone-boundary point k = (0, 0.5, 1)", "numerical_error_eV": 0.08, "band_gap_with_spin_orbit_eV": 3.53, "band_gap_in_r²SCAN_eV": 0.74, "distance_between_the_two_spins'_valence_tops_eV": 2.4, "distance_between_the_two_spins'_conduction_bottoms_eV": 1.41, "quasiparticle_weight_at_valence_top": 0.69, "quasiparticle_weight_at_conduction_bottom": 0.67}, "ground_state": {"method": "r²SCAN+U", "program": "our DFT code", "energy_above_hull_meV_per_atom": 0, "band_gap_eV": 1.12, "magnetic_order": "ferromagnetic", "kind_of_order_is_decided_in_this_method": false}, "notes_on_the_results": {"notes": ["Both edges belong to the majority spin.", "The valence top of the majority spin lies 2.40 eV above the other spin's, and the conduction bottom of the majority spin lies 1.41 eV below the other spin's. The two bottoms lie 1.54 eV apart in r²SCAN+U and 1.44 eV apart in r²SCAN.", "By their charge within the atoms' spheres, the states at the top are 66% Cr d and 27% F p, and those at the bottom 77% Cr d and 14% F p. Those at the other spin's bottom are 81% Cr d and 10% F p. In these runs r²SCAN's own gap is 0.74 eV. The electrons' permittivity ε∞, in the RPA on r²SCAN's orbitals, is 2.4 on the finest mesh. The quasiparticles' weights Z are 0.69 at the top and 0.67 at the bottom.", "Convergence: meshes of 8 and 16 k-points, with the screening and the empty bands cut off at 100 eV, put the two edge states 3.60 eV apart. Extrapolating the mesh changes that by +0.03 eV, and extrapolating the basis by −0.09 eV. These steps are numerical, and only their sum is G₀W₀'s gap. The basis's effect was found on a coarse mesh, with cutoffs of up to 400 eV, and carried to these states by a fit on their orbitals. The gap's numerical error is about ±0.08 eV, mostly from the k-mesh. The error of the conduction bottoms' distance is about ±0.12 eV.", "With spin–orbit coupling and the spins along c, the gap is 3.53 eV and the two spins' conduction bottoms lie 1.41 eV apart. The shifts are those of like states in self-consistent r²SCAN+U, at the edges' k-points and others near them in energy. That run has a U of 4 eV, starts from the collinear filling of the d orbitals, and tries no other.", "The main G₀W₀ runs broaden the response by 0.1 eV, on 512 frequencies, and find the self-energy by VASP's spectral method, with their GW step on an unpatched build. Those for the basis's effect, of which only the differences are used, broaden it by 0.4 eV, on 128, with the same method and build. The numerical error has no term for either broadening, which can leave the gap too wide where the starting gap is narrow.", "The remaining notes are on the crystal's structure and ground state.", "The magnetic order is undecided, since the lowest states are too close to rank with confidence.", "The gap depends on the order: in r²SCAN+U and on the same k-points, another state, with opposed spins and no net moment, has a gap that is 0.10 eV wider."]}, "run_times": {"this_property": ["VASP, G₀W₀@r²SCAN quasiparticle energies with ground states in r²SCAN+U and r²SCAN, 4 runs (8 atoms, spin-polarised): from 2.0 min (4 k-points, 288 bands, 100 eV screening cutoff) to 11 min (4 k-points, 1,120 bands, 260 eV screening cutoff) on 16 vCPUs (AMD EPYC), summing to 22 min.", "VASP, G₀W₀@r²SCAN quasiparticle energies with ground states in r²SCAN+U and r²SCAN (8 atoms, 4 k-points, 2,112 bands, 400 eV screening cutoff, spin-polarised): 42 min on 32 vCPUs (AMD EPYC).", "VASP, r²SCAN+U band energies with and without spin–orbit coupling, including ground states in r²SCAN+U and r²SCAN (8 atoms, 4 k-points, spin-polarised): 3.1 min on 16 vCPUs (AMD EPYC).", "Together these used 29 vCPU-hours."]}}